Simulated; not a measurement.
{"formula": "Ir2S3", "space_group": "Pbcn", "property": "point defect", "of": {"defect": "V on Ir's site"}, "method": {"name": "HSE06 supercell at one k-point, with the atoms held where r²SCAN left them after a search in PBEsol, and corrected for its size", "program": "VASP 6.6.1, with our DFT code for the band gap and the permittivities, our DFT code for the step to the valence-band top, and pydefect 0.10.1 for the correction", "known_error": "Twelve levels of V to Ni in five semiconductors, none an oxide or halide, lay 0.2 eV too near the valence band on average and up to 0.75. Any check of this hybrid's levels against measurement, here or in the notes, used r²SCAN's step from the supercell's highest filled level to the valence-band top. None was repeated with the hybrid's own step, which is used here. That step is calculated in our DFT code, and is taken to be the same in VASP."}, "notes": ["Charges from +2 to −2 were calculated, in a supercell of 80 atoms whose images lie 12.1 Å apart. There, at one mean-value k-point, away from Γ, VASP relaxed 26 defect structures with PBEsol, and then, with r²SCAN, the best at each charge that the defect held. A relaxation stops, often at its first step in the second functional, once it is predicted to gain under 4 meV more in the first or 8 meV in the second, and that gain is counted. One that runs out of steps may have up to 50 meV left. The size correction (after Kumagai and Oba) uses a static permittivity of 16.7 to 18.4 by axis.", "Where V has a partly filled d or f shell, its levels are less sure, since its structures and spins are r²SCAN's, and a hybrid too can misplace such a shell.", "Only the nearest neighbours are listed, so longer bonds may be left out."], "caution": "Some of these results are doubtful; see the notes after them.", "structure": {"cell": {"a": 8.502, "b": 6.027, "c": 6.167}, "sites": [["Ir", "8d", 0.1078, 0.2493, 0.0297], ["S", "4c", 0, 0.5452, 0.25], ["S", "8d", 0.1502, 0.1093, 0.391]], "relaxed_in": "r²SCAN", "starting_structure": "a calculated one from the Materials Project"}, "values": {"host_band_gap_eV": 1.78, "stable_charges": [0, -1], "transition_levels": [{"charges": "0/-1", "above_valence_band_eV": 0.74, "below_conduction_band_eV": 1.04}]}, "ground_state": {"method": "r²SCAN", "program": "our DFT code", "energy_above_hull_meV_per_atom": 0, "magnetic_order": "none"}, "notes_on_the_results": {"notes": ["VASP then ran HSE06 on four of the defect's structures and on the perfect cell, with the atoms held. Those are the states that were stable in r²SCAN or might become so, and the hybrid hasn't tested any other charge. The valence-band top is the perfect cell's highest level, moved by HSE06's own step from its k-point to the true top, and the gap of 1.8 eV is HSE06's by our DFT code. These values leave out spin–orbit coupling, which narrows the ground state's gap by 0.04 eV. The step from the perfect cell's highest filled level to the valence-band top is 0.34 eV, by two HSE06 runs in our DFT code on r²SCAN's structures: the perfect supercell at its one k-point, and the crystal's own cell on a k-mesh. Having only one k-point shifts that level, usually downwards through the exact exchange, and counting the step from it cancels that error.", "As the Fermi level rises through the gap, the defect's charge goes from 0 to −1. (0/−1) lies 0.74 eV above the valence-band top and 1.04 eV below the conduction-band bottom. No positive state was found to be stable in the gap.", "Counting from the valence-band top, the study from r²SCAN's energies, in the same gap, has (+1/0) at 0.04 eV; (0/−1) at 0.88 eV.", "At a charge of 0, with two unpaired electrons and 86% of the atoms' spin on one V, it has 6 S at 2.34 to 2.51 Å, where Ir had 6 S at 2.31 to 2.42 Å. At a charge of −1, with three unpaired electrons and 83% of the atoms' spin on one V, it has 6 S at 2.35 to 2.46 Å, where Ir had 6 S at 2.31 to 2.42 Å.", "Another form of this crystal is 1 meV per atom lower, so this one may be unstable to a distortion that this supercell can't hold.", "The remaining notes are on the crystal's structure and ground state.", "At its size, the gap in r²SCAN is typically 20 to 40% too narrow, by our tests, and can be under half the real one."]}, "run_times": {"this_property": ["Our DFT code, r²SCAN single point (20 atoms, 36 k-points): 16 s on 4 vCPUs (AMD EPYC).", "Our DFT code, HSE06 single point with band energies (20 atoms, 64 k-points, bands at 3 k-points): 4.0 min on 16 vCPUs (AMD EPYC).", "Our DFT code, r²SCAN single point with band energies (20 atoms, 64 k-points, bands at 4 k-points): 18 s on 4 vCPUs (AMD EPYC).", "Our DFT code, r²SCAN DFPT Γ-point phonons, permittivity and Born charges with their ground state (20 atoms, 72 k-points, further k-points of its own for the field's response): 2.4 min on 16 vCPUs (AMD EPYC).", "pydefect, finite-size charge corrections, 26 runs: 2 to 3 s each on 4 vCPUs, summing to 56 s.", "Our DFT code, HSE06 single point of the perfect supercell for the step to the valence-band top (80 atoms, 1 k-point): 42 s on 16 vCPUs (Intel Xeon).", "Our DFT code, HSE06 single point with band edges for the step to the valence-band top (20 atoms, 48 k-points): 38 s on 16 vCPUs (Intel Xeon).", "Its runs, timed or not, include those on the perfect crystal, and the semilocal search for the defect's structures."]}}